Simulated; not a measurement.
{"formula": "Li2Ba2CeO5", "space_group": "C2/m", "property": "spin–orbit splittings at the band edges", "method": {"name": "r²SCAN with spin–orbit coupling", "program": "dft", "known_error": "In our tests on 11 semiconductors with no atom heavier than tellurium, r²SCAN's split-off energies were typically 5% under the measured ones (in Carrier and Wei, arXiv:cond-mat/0403409), while its gaps are usually too narrow, and its spin splittings have had only one test against measurement (Sakano et al., arXiv:1205.3005)."}, "notes": ["The bands, and so the gap, were made self-consistent with spin–orbit coupling, with no atom moved.", "The crystal has an inversion, which with time reversal keeps every level twofold, so no band's spins are split.", "Coordinates of k are in the reciprocal axes of the conventional cell.", "The remaining notes are on the crystal's structure and ground state.", "The gap in r²SCAN is typically 20 to 30% too narrow, by our tests."], "structure": {"cell": {"a": 11.68, "b": 3.605, "c": 8.012, "beta": 116.83}, "sites": [["Li", "4i", 0.4412, 0, 0.6779], ["Ba", "4i", 0.1744, 0, 0.7003], ["Ce", "2a", 0, 0, 0], ["O", "2d", 0, 0.5, 0.5], ["O", "4i", 0.1368, 0, 0.2962], ["O", "4i", 0.403, 0, 0.0675]], "relaxed_in": "r²SCAN", "starting_structure": "a calculated one, made by putting other elements into a structure from the Materials Project or the Crystallography Open Database and relaxing it with the learned potential PET-OMat"}, "values": {"r²SCAN_gap_without_the_coupling_eV": 2.4, "r²SCAN_gap_with_the_coupling_eV": 2.34, "valence_top_at": "zone-boundary point k = (0.5, 0.5, −0.5)", "conduction_bottom_at": "zone-boundary point k = (1, 0, −0.5)", "valence_spin_splitting_meV": 0, "valence_spin_splitting_coefficient_α_eV_Å": 0, "conduction_spin_splitting_meV": 0, "conduction_spin_splitting_coefficient_α_eV_Å": 0}, "ground_state": {"method": "r²SCAN", "program": "dft", "energy_above_hull_meV_per_atom": 1, "magnetic_order": "none"}, "notes_on_the_results": {"notes": ["Without the coupling, neither edge is a threefold level that lies clear of the other bands, so no split-off energy is given."]}, "run_times": {"this_property": ["r²SCAN+SOC single point with band energies (10 atoms, 81 k-points, with a search for the band edges over many further k-points): 9 s on 16 vCPUs (Intel Xeon)."]}}